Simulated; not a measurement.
{"formula": "ZrFeCoGe2", "space_group": "I-4m2", "property": "magnetic moments under pressure", "method": {"name": "r²SCAN, from cells of slightly less and more volume with the shape and atoms relaxed, at 0 K", "program": "dft", "known_error": "In our tests of r²SCAN on three strongly magnetic metals, the net moment's fall with pressure was within 12% of the measured one in two of them, but three times too small in YFe₂, and in 29 crystals whose d ln m/d ln V was 1 or more, another meta-GGA found no magnetic order in half, and typically differed by a factor of two in the rest."}, "notes": ["The remaining notes are on the crystal's structure and ground state.", "r²SCAN puts the magnetic metals Cr, Fe and Co too low in energy beside many of their compounds, so one that has been made can seem unstable, most of all where that element is among its competing phases.", "r²SCAN can give a metal moments that are too large, or that the real one lacks, and can choose the wrong order."], "structure": {"cell": {"a": 3.764, "c": 10.661}, "sites": [["Zr", "2a", 0, 0, 0], ["Fe", "2c", 0, 0.5, 0.25], ["Co", "2d", 0, 0.5, 0.75], ["Ge", "4e", 0, 0, 0.3873]], "relaxed_in": "r²SCAN", "starting_structure": "a calculated one from the Alexandria database"}, "values": {"log_moment_slope_with_log_volume": 0.8, "hydrostatic_bulk_modulus_GPa": 148}, "ground_state": {"method": "r²SCAN", "program": "dft", "energy_above_hull_meV_per_atom": 124, "magnetic_order": "antiferromagnetic"}, "notes_on_the_results": {"notes": ["With 2% less and more volume (steps of 0.02 in ln V), and the shape and atoms relaxed, in the same magnetic order, the pressure changes by +3.09 and −2.82 GPa, which is a bulk modulus of 148 GPa. Each 1% of volume changes a by 0.34% and c by 0.33%.", "The integral of the spin density's size, which is 0.97 μB per atom, changes by −1.62% when squeezed and by +1.58% when stretched, so d ln m/d ln V is 0.80."]}, "run_times": {"this_property": ["r²SCAN relaxation in a fixed cell, 5 runs (10 atoms, 588 k-points, spin-polarised): from 22 s (1 step) to 41 s (2 steps) on 16 vCPUs (Intel Xeon), summing to 2.8 min."]}}